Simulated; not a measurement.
{"formula": "ScRh", "space_group": "Pm-3m", "property": "relaxed structure and ground state", "method": {"name": "revPBE+D3", "program": "dft", "in_general": "The crystal is relaxed with density functional theory in a plane-wave PAW code, using revPBE+D3, with spin. That is revPBE, a GGA functional, with the D3(BJ) correction for dispersion forces. DFT starts from a learned potential's guess (PET-MAD or PET-OMat) where that lies near the starting structure, and from the starting structure too where the guess goes far. A few collinear magnetic orders are tried wherever a moment survives, and the relaxation keeps the starting symmetry unless such an order lowers it. All this is at 0 K, for perfectly ordered crystals, without zero-point energy, spin–orbit coupling or a Hubbard U."}, "values": {"volume_Å3_per_atom": 15.92, "density_g_per_cm3": 7.71, "formation_energy_eV_per_atom": -1.062, "band_gap_eV": 0.0, "magnetic_order": "none"}, "structure": {"cell": {"a": 3.169}, "sites": [["Sc", "1a", 0, 0, 0], ["Rh", "1b", 0.5, 0.5, 0.5]], "relaxed_in": "revPBE+D3", "starting_structure": "a measured one from the Crystallography Open Database", "before_relaxation": {"space_group": "Pm-3m", "cell": {"a": 3.204}, "sites": [["Sc", "1a", 0, 0, 0], ["Rh", "1b", 0.5, 0.5, 0.5]]}}, "measured": ["Measured at an unlisted temperature: a = 3.204 Å (Dwight et al., Acta Crystallographica 18, 835, 1965; COD 2310892). The relaxed volume is 3.2% smaller."], "notes_on_the_results": {"notes": ["Relaxed ScRh: space group Pm-3m, 2 atoms in the primitive cell, 15.92 Å³ per atom, 7.71 g/cm³", "Neighbours: Sc has 8 Rh at 2.74 Å and 6 Sc at 3.17 Å. Rh has 8 Sc at 2.74 Å and 6 Rh at 3.17 Å.", "Formation energy: −1.062 eV per atom, from hcp Sc (space group P6_3/mmc) and fcc Rh (space group Fm-3m).", "Magnetism: no moments. No lower state came from starting with parallel spins.", "Band gap (revPBE+D3): none, so it is a metal. Its electrons could fill whole bands, but these overlap the next by at least 1.14 eV. The density of states at the Fermi level, averaged over about 0.1 eV, is 0.29 per eV per atom."]}, "run_times": {"this_calculation": ["revPBE+D3 single point, 4 runs (2 atoms): from 3 s (13×13×13 k-mesh, light settings) to 4 s (13×13×13 k-mesh, spin-polarised, light settings) on 4 vCPUs (Intel Xeon), summing to 15 s.", "revPBE+D3 relaxation, 2 runs (2 atoms): 6 s (2,916 k-points, 6 steps) and 8 s (6,912 k-points, 4 steps) on 4 vCPUs (Intel Xeon).", "revPBE+D3 single point with band energies (2 atoms, 1,372 k-points, bands at 231 k-points): 4 s on 4 vCPUs (Intel Xeon).", "s-dftd3, D3 dispersion energies at several volumes (2 atoms): 1 s on 4 vCPUs (AMD EPYC).", "Together these used 2.3 vCPU-minutes."]}}